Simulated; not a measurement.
{"formula": "Ca2In9Ga", "space_group": "P4/mmm", "property": "surface energy and work function", "of": {"face": "(1 0 0)", "terminations": ["6 In, with Ca2In3Ga at 2.33 Å beneath it as cut", "Ca2In3Ga, with 6 In at 2.33 Å beneath it as cut"]}, "method": {"name": "r²SCAN on a slab", "program": "dft", "known_error": "In our r²SCAN tests, work functions were 0.2 eV too low on average and up to 0.7 (37 faces of 16 crystals), and five elements' mean surface energies within 21% of measurement; compounds' are untested."}, "notes": ["The surface stress is rough: in our test on one face of a metal, it went from 0.8 to 1.9 N/m with the mesh and the thickness.", "The slab's two sides differ, so its energy and stress are their means, and any pair of numbers is in the order of the terminations.", "The slab is bare and stoichiometric. A learned potential (PET-OMat) chose its cut and starting positions, from which r²SCAN relaxed it, with its middle held. A reconstruction may have been missed, and no other thickness was tried."], "structure": {"cell": {"a": 4.655, "c": 14.036}, "sites": [["Ca", "2g", 0, 0, 0.3294], ["In", "1c", 0.5, 0.5, 0], ["In", "2e", 0, 0.5, 0.5], ["In", "2h", 0.5, 0.5, 0.3379], ["In", "4i", 0, 0.5, 0.1579], ["Ga", "1a", 0, 0, 0]], "relaxed_in": "r²SCAN", "starting_structure": "a calculated one from the Alexandria database", "slab": {"atoms": 36, "thickness_A": 14.0, "surface_cell": {"a": 4.66, "b": 14.04, "gamma": 90.0}}}, "values": {"mean_surface_energy_J_per_m2": 0.51, "work_function_eV": [4.0, 3.3], "mean_tensile_surface_stress_averaged_over_directions_N_per_m": 0.8, "outer_atoms_move_out_from_slab_middle_A": [{"In": {"least": -0.19, "greatest": 0.2}}, {"In": 0.03, "Ca": 0.04, "Ga": -0.21}]}, "ground_state": {"method": "r²SCAN", "program": "dft", "energy_above_hull_meV_per_atom": 68, "magnetic_order": "none"}, "notes_on_the_results": {"notes": ["The cut breaks 18.4 In–In (3.21 to 3.43 Å), 12.2 Ca–In (3.29 to 3.35 Å) and 6.1 In–Ga (3.21 to 3.29 Å) bonds per nm², for the two new faces together.", "Another cut of this face gives 0.52 J/m², as the mean of its two sides."]}, "run_times": {"this_property": ["The learned potential PET-OMat, first guess at the structure, which DFT may not use (12 atoms): 9 s on 4 vCPUs (AMD EPYC).", "The learned potential PET-OMat, screening and relaxations of candidate slabs, 4 runs (at most 112 atoms): from 32 s (1 face) to 3.6 min (13 faces) on 16 vCPUs, summing to 6.0 min.", "r²SCAN relaxation in a fixed cell, 8 runs (cell with vacuum): from 14 s (12 atoms, 64 k-points, 3 steps) to 10 min (72 atoms, 12 k-points, 19 steps) on 16 vCPUs, summing to 18 min.", "r²SCAN single point, 2 runs (12 atoms, 144 k-points, cell with vacuum): 86 to 96 s each on 4 vCPUs (Intel Xeon).", "r²SCAN single point, 11 runs: from 13 s (12 atoms, 672 k-points) to 4.2 min (72 atoms, 24 k-points, cell with vacuum) on 16 vCPUs, summing to 16 min.", "Together these used 11 vCPU-hours.", "These runs were for 8 cuts of its faces together."]}}